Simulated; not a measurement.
{"formula": "Mg2Cu", "space_group": "Fddd", "property": "surface energy and work function", "of": {"face": "(0 1 1)", "termination": "Mg, with Cu at 0.34 Å beneath it as cut"}, "method": {"name": "r²SCAN on a slab", "program": "dft", "known_error": "In our r²SCAN tests, work functions were 0.2 eV too low on average and up to 0.7 (37 faces of 16 crystals), and five elements' mean surface energies within 21% of measurement; compounds' are untested."}, "notes": ["The surface stress is rough: in our test on one face of a metal, it went from 0.8 to 1.9 N/m with the mesh and the thickness.", "The cut breaks 34.0 Mg–Mg (2.97 to 3.37 Å), 15.1 Mg–Cu (2.69 to 2.74 Å) and 3.8 Cu–Cu (2.59 Å) bonds per nm², for the two new faces together.", "The slab is bare and stoichiometric. A learned potential (PET-OMat) chose its cut and starting positions, from which r²SCAN relaxed it. A reconstruction may have been missed, and no other thickness was tried."], "structure": {"origin_choice": 2, "cell": {"a": 5.221, "b": 8.96, "c": 18.2}, "sites": [["Mg", "16f", 0.125, 0.2909, 0.125], ["Mg", "16g", 0.125, 0.125, 0.5413], ["Cu", "16g", 0.125, 0.125, 0.2515]], "relaxed_in": "r²SCAN", "starting_structure": "a measured one from the Crystallography Open Database", "slab": {"atoms": 36, "thickness_A": 12.1, "surface_cell": {"a": 5.22, "b": 10.14, "gamma": 90.0}}}, "values": {"surface_energy_J_per_m2": 1.03, "work_function_eV": 3.74, "tensile_surface_stress_averaged_over_directions_N_per_m": 1.0, "outer_atoms_move_out_from_slab_middle_A": {"Mg": -0.02}}, "ground_state": {"method": "r²SCAN", "program": "dft", "energy_above_hull_meV_per_atom": 0, "magnetic_order": "none"}, "run_times": {"this_property": ["The learned potential PET-OMat, first guess at the structure, which DFT may not use (12 atoms): 11 s on 4 vCPUs (AMD EPYC).", "The learned potential PET-OMat, screening and relaxations of candidate slabs, 4 runs (at most 112 atoms): from 44 s (1 face) to 4.5 min (14 faces) on 16 vCPUs (AMD EPYC), summing to 7.1 min.", "r²SCAN relaxation in a fixed cell, 5 runs (cell with vacuum): from 28 s (24 atoms, 49 k-points, 4 steps) to 77 s (36 atoms, 28 k-points, 4 steps) on 16 vCPUs (AMD EPYC), summing to 3.8 min.", "r²SCAN single point, 9 runs: from 20 s (12 atoms, 968 k-points) to 75 s (48 atoms, 77 k-points, cell with vacuum) on 16 vCPUs (AMD EPYC), summing to 7.2 min.", "Together these used 4.8 vCPU-hours.", "These runs were for 5 cuts of its faces together."]}}